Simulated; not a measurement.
{"formula": "Al10Ge2O19", "space_group": "Cmc2_1", "property": "effective masses", "method": {"name": "r²SCAN without spin–orbit coupling or phonons, as the bare bands' conductivity masses, averaged over each edge's carriers at 300 K", "program": "The DFT code and BoltzTraP2 26.3.1", "known_error": "We have no test on bands as narrow as its holes', whose masses depend strongly on the functional, and whose real carriers often hop as small polarons, while in our tests the electrons' masses of 12 semiconductors were 8% off HSE06's."}, "notes": ["A carrier's mass is the harmonic mean over directions.", "The distance to the next band is the least at one k-point, among the states within 0.1 eV of the edge.", "Values are capped at 50 mₑ. A heavier mass is only rough, and the interpolation's noise can make it far too light.", "Coordinates of k are in the reciprocal axes of the conventional cell.", "The remaining notes are on the crystal's structure and ground state.", "The gap in r²SCAN is typically 20 to 30% too narrow, by our tests."], "structure": {"cell": {"a": 5.866, "b": 30.504, "c": 7.754}, "sites": [["Al", "4a", 0, 0.0236, 0], ["Al", "4a", 0, 0.0986, 0.3449], ["Al", "4a", 0, 0.2767, 0.0299], ["Al", "4a", 0, 0.3557, 0.3635], ["Al", "4a", 0, 0.4016, 0.8438], ["Al", "4a", 0, 0.4716, 0.5138], ["Al", "8b", 0.2431, 0.4411, 0.1712], ["Al", "8b", 0.2472, 0.3147, 0.6992], ["Ge", "4a", 0, 0.118, 0.9658], ["Ge", "4a", 0, 0.2552, 0.3871], ["O", "4a", 0, 0.0257, 0.6053], ["O", "4a", 0, 0.0758, 0.1267], ["O", "4a", 0, 0.0982, 0.7579], ["O", "4a", 0, 0.1535, 0.2719], ["O", "4a", 0, 0.2254, 0.139], ["O", "4a", 0, 0.282, 0.5899], ["O", "4a", 0, 0.3033, 0.2409], ["O", "4a", 0, 0.3428, 0.8011], ["O", "4a", 0, 0.4022, 0.2446], ["O", "4a", 0, 0.4275, 0.6506], ["O", "4a", 0, 0.4753, 0.0988], ["O", "8b", 0.2447, 0.1524, 0.9885], ["O", "8b", 0.2468, 0.0893, 0.4586], ["O", "8b", 0.2463, 0.2764, 0.8996], ["O", "8b", 0.249, 0.468, 0.3876]], "relaxed_in": "r²SCAN", "starting_structure": "a calculated one from the Materials Project"}, "values": {"electron_mass_mₑ": 0.72, "electron_masses_by_direction_mₑ": {"along c": 0.54, "along a": 0.55, "along b": 2.1}, "electron_density_of_states_mass_mₑ": 0.74, "effective_density_of_conduction_states_at_300_K_per_cm3": 1.6e+19, "conduction_bottom_at": "Γ", "distance_to_the_next_conduction_band_eV": 1.12, "hole_mass_mₑ": 8.3, "hole_masses_by_direction_mₑ": {"along a": 4.8, "along c": 6.5, "along b": "over 50"}, "hole_density_of_states_mass_mₑ": 8.4, "effective_density_of_valence_states_at_300_K_per_cm3": 6.1e+20, "valence_top_at": "near k = (0.2, 1, 0)", "distance_to_the_next_valence_band_eV": 0.0}, "ground_state": {"method": "r²SCAN", "program": "dft", "energy_above_hull_meV_per_atom": 67, "magnetic_order": "none"}, "notes_on_the_results": {"notes": ["Holes, whose edge lies at a point near k = (0.2, 1, 0): 4.76 mₑ along a, 6.54 along c and 3900 along b, with a harmonic mean of 8.26. Their density-of-states mass, with all bands and valleys, is 8.40 mₑ. At the edge's own wavevector, the next band lies 0.17 eV lower. Among the states within 0.1 eV of the edge, that vertical distance falls to zero."]}, "run_times": {"this_property": ["r²SCAN single point with band energies, 6 runs (62 atoms, 20 k-points): from 18 s (bands at 1 k-point) to 3.7 min (bands at 320 k-points) on 16 vCPUs (AMD EPYC), summing to 13 min.", "BoltzTraP2, band interpolation and Boltzmann transport (62 atoms, 6 bands, 291 irreducible k-points): 3 s on 4 vCPUs (AMD EPYC).", "Together these used 3.5 vCPU-hours."]}}